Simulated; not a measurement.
{"formula": "HoWO4Cl", "space_group": "C2/m", "property": "Bader charges", "method": {"name": "r²SCAN, with Bader's analysis of the density", "program": "our DFT code", "known_error": "In our tests on ten compounds of lanthanides with 4f in the core, our DFT code's charge on the lanthanide was 0.03 to 0.08 e higher than VASP's, and no other element's differed by more."}, "notes": ["Sites are numbered by element in the order of the structure's list, and are given only where an element's atoms differ by 0.05 e or more.", "A Bader charge is not an oxidation state: in a salt it's usually smaller, and in an alloy it also counts how the atoms share the space.", "Our own script averages the atoms' charges, and gives any maximum of the density on a bond between two like atoms of a non-metal or metalloid to those atoms.", "The values leave out spin–orbit coupling.", "The remaining notes are on the crystal's structure and ground state.", "Ho is calculated as trivalent, with its 4f electrons held in the core, so their moment and levels are left out. Its PAW file is pslibrary's, regenerated with an added f projector that was set by agreement with VASP.", "The gap in r²SCAN is usually too narrow, but the 4f levels that are left out, above all Pr's and Tb's, can really lie inside a wide gap, and make the real one narrower still.", "The ground state's values with spin–orbit coupling are our DFT code's without it, plus the changes that VASP finds in r²SCAN, since our DFT code can't add it with our PAW files that hold 4f electrons in the core."], "structure": {"cell": {"a": 10.225, "b": 7.21, "c": 6.825, "beta": 107.63}, "sites": [["Ho", "4i", 0.2231, 0, 0.1132], ["W", "4i", 0.3631, 0, 0.7329], ["O", "4i", 0.297, 0, 0.4638], ["O", "4i", 0.4556, 0, 0.1937], ["O", "8j", 0.201, 0.3087, 0.1556], ["Cl", "4i", 0.0095, 0, 0.7648]], "relaxed_in": "r²SCAN", "starting_structure": "a calculated one from the Materials Project"}, "values": {"mean_charges_e": {"Ho": 2.28, "W": 3.0, "O": -1.13, "Cl": -0.74}, "charges_of_unlike_sites_e": {"O1": -1.09, "O2": -1.12, "O3": -1.16}, "mean_basin_volumes_Å3": {"Ho": 13.1, "W": 11.4, "O": 15.9, "Cl": 30.5}}, "ground_state": {"method": "r²SCAN", "program": "our DFT code", "energy_above_hull_meV_per_atom": 0, "magnetic_order_without_4f_moments": "none"}, "run_times": {"this_property": ["Our DFT code, r²SCAN single point with Bader charges (14 atoms, 180 k-points): 14 s on 16 vCPUs (AMD EPYC)."]}}